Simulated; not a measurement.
{"formula": "Hf6FeAl2", "space_group": "P-62m", "property": "magnetocrystalline anisotropy and orbital moments", "method": {"name": "r²SCAN with spin–orbit coupling, in the projected form, by second variation, summed by tetrahedra", "program": "dft", "known_error": "On 20 ferromagnetic metals in our tests, given their measured structures and orders, it had the measured easy direction for 16 and the anisotropy constant within a factor of two for 10, but another order can reverse its sign. r²SCAN has no unique form for spins that can tilt. On 60 random magnets with small cells, in the DFT code but with smearing, older PAW data and coarser k-meshes, the spin–orbit part in its multicollinear form, which we trust less, differed from the projected form's by a median of 21%, and had the other sign for 6. In the projected form, second variation came within 10% of self-consistent runs for 56 of the 58 of those that had both."}, "notes": ["With so heavy an element, second variation can be a third off a self-consistent result.", "The anisotropy is for 0 K, and includes the dipolar energy. We haven't tested the orbital moments against measurements.", "An element's sites are numbered as they come in the structure.", "The remaining notes are on the crystal's structure and ground state.", "r²SCAN puts the magnetic metals Cr, Fe and Co too low in energy beside many of their compounds, so one that has been made can seem unstable, most of all where that element is among its competing phases.", "r²SCAN can give a metal moments that are too large, or that the real one lacks, and can choose the wrong order."], "structure": {"cell": {"a": 7.852, "c": 3.283}, "sites": [["Hf", "3f", 0.3933, 0, 0], ["Hf", "3g", 0.7482, 0, 0.5], ["Fe", "1a", 0, 0, 0], ["Al", "2d", "1/3", "2/3", 0.5]], "relaxed_in": "r²SCAN", "starting_structure": "a calculated one from the Materials Project"}, "values": {"anisotropy_constant_MJ_per_m3": 0.92, "anisotropy_energy_meV_per_magnetic_atom": 1.0, "easy_axis": "c", "hard_axis": "b", "direction_is_clear_of_the_k_point_error": true, "orbital_moments_μB": {"spins along c": {"Hf1": -0.003, "Hf2": -0.009, "Fe": 0.033}, "spins along [210]": {"Hf1": -0.013, "Hf2": -0.014, "Fe": 0.026}}}, "ground_state": {"method": "r²SCAN", "program": "dft", "energy_above_hull_meV_per_atom": 13, "magnetic_order": "antiferromagnetic"}, "notes_on_the_results": {"notes": ["In the calculated order, spins are parallel out to 6.57 Å, and opposed in 2/3 of the Fe–Fe pairs at 7.85 Å and in 2/3 at 8.51 Å. The real crystal's pattern can be another.", "Spin–orbit coupling is added to the collinear state by second variation. In r²SCAN the spin moments within atomic spheres are Hf2 ±0.08, Fe ±1.31 μB.", "The easiest direction is c. Spins along [210] cost 1.00 meV per magnetic atom more, and along b, the hardest, 1.14. The barrier between the first two is K = 0.92 MJ/m³, to within about 0.05 from the k-points and how they are summed. The order has less symmetry than the crystal, and this is for the domain whose spins are reversed by the shortest step along [110] and kept by that along b.", "In meV per magnetic atom, the energy along [210] less that along c is made of +0.93 from spin–orbit coupling in second variation with smearing, +0.07 from removing the smearing and +0.01 from the dipolar fields between the atoms (without a sample's shape). Half the change in each element's spin–orbit energy is Hf +0.59, Fe +0.14, Al +0.01. That splits what two elements cause together equally between them, and would add up to the first part if second order were exact.", "Orbital moments are means over a site's atoms, projected on orthogonalised (Löwdin) atomic orbitals, in second variation, and positive where parallel to the atom's spin.", "The dipolar part is summed over the spin density of the run without spin–orbit coupling. It leaves out each atom's field on itself, taking an atom to be all the points that lie nearest to it. With touching spheres as the atoms, it would be +0.00 meV per magnetic atom, in place of +0.01.", "In its projected form, r²SCAN sees the spin density only along the direction that is being tested, so a tilt of the spins away from that direction has no exchange field.", "The finest k-mesh has 1,320 points. The directions' energies are summed on it by tetrahedra, which have no smearing but converge more slowly with the k-mesh. The density, the spin and orbital moments and the elements' shares have a Gaussian smearing of 0.1 eV. The PAW data and the cutoff, of 561 eV, are the defaults of the DFT code."]}, "run_times": {"this_property": ["r²SCAN single point (18 atoms, 165 k-points, spin-polarised): 3.2 min on 16 vCPUs (Intel Xeon).", "NumPy and SciPy, dipolar sum over the spin density: 14 s on 16 vCPUs (Intel Xeon).", "r²SCAN single point with force-theorem magnetic anisotropy, continued from the converged state (18 atoms, 165 k-points, 1,320-point k-mesh for the non-self-consistent bands, spin-polarised): 21 min on 16 vCPUs (Intel Xeon).", "Together these used 6.5 vCPU-hours."]}}